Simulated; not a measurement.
{"formula": "CaB4O6F2", "space_group": "P-1", "property": "infrared spectrum", "method": {"name": "r²SCAN, from the harmonic vibrations at Γ and the Born charges", "program": "dft", "known_error": "In our tests of r²SCAN on 200 measured infrared and Raman lines of 41 crystals, half of the frequencies were within 1.6% and nine in ten within 7%, soft ones worst, but no intensity was compared with a measurement."}, "notes": ["By symmetry, the optical modes are 39Ag, seen in Raman spectra alone; and 36Au, seen in infrared spectra alone.", "Only a few kinds of bond are examined in naming a mode's motion, so it may also stretch others.", "The lines are at their harmonic, transverse frequencies. Stability away from Γ wasn't calculated. Intensities are areas, averaged over directions and for a mole of the formula as it's written. A relative one has the largest as 100, and is null where symmetry forbids the line. Only the main shares of the kinetic energy are given.", "The remaining notes are on the crystal's structure and ground state.", "The gap in r²SCAN is typically 20 to 30% too narrow, by our tests."], "structure": {"cell": {"a": 6.465, "b": 6.485, "c": 8.766, "alpha": 98.56, "beta": 98.55, "gamma": 119.53}, "sites": [["Ca", "2i", 0.1298, 0.3847, 0.2566], ["B", "2i", 0.0101, 0.2506, 0.8174], ["B", "2i", 0.2738, 0.1205, 0.7223], ["B", "2i", 0.3367, 0.5108, 0.693], ["B", "2i", 0.4488, 0.0407, 0.2638], ["O", "2i", 0.0532, 0.0578, 0.7538], ["O", "2i", 0.1633, 0.4803, 0.7841], ["O", "2i", 0.2439, 0.8158, 0.2371], ["O", "2i", 0.3231, 0.9363, 0.7118], ["O", "2i", 0.4278, 0.3442, 0.7022], ["O", "2i", 0.4425, 0.2471, 0.266], ["F", "2i", 0.0607, 0.2832, 0.9904], ["F", "2i", 0.2138, 0.4548, 0.5237]], "relaxed_in": "r²SCAN", "starting_structure": "a calculated one from the Open Quantum Materials Database"}, "values": {"infrared_active_lines": 36, "strongest_line_cm-1": 1115, "its_intensity_km_per_mol": 2201, "total_intensity_km_per_mol": 10499, "highest_polar_longitudinal_frequency_cm-1": 1529, "lines": [{"frequency_cm-1": 43, "symmetry": "Ag", "relative_intensity": null, "raman_active": true, "kinetic_energy": "O 59%, B 21%, Ca 19%"}, {"frequency_cm-1": 50, "symmetry": "Ag", "relative_intensity": null, "raman_active": true, "kinetic_energy": "O 52%, B 21%, Ca 19%"}, {"frequency_cm-1": 79, "symmetry": "Au", "relative_intensity": 0, "raman_active": false, "kinetic_energy": "F 46%, O 45%"}, {"frequency_cm-1": 88, "symmetry": "Ag", "relative_intensity": null, "raman_active": true, "kinetic_energy": "F 58%, O 34%"}, {"frequency_cm-1": 97, "symmetry": "Ag", "relative_intensity": null, "raman_active": true, "kinetic_energy": "O 51%, B 22%, F 21%"}, {"frequency_cm-1": 107, "symmetry": "Au", "relative_intensity": 0, "raman_active": false, "kinetic_energy": "F 58%, O 33%"}, {"frequency_cm-1": 110, "symmetry": "Ag", "relative_intensity": null, "raman_active": true, "kinetic_energy": "F 53%, O 30%"}, {"frequency_cm-1": 118, "symmetry": "Ag", "relative_intensity": null, "raman_active": true, "kinetic_energy": "O 45%, F 44%"}, {"frequency_cm-1": 128, "symmetry": "Au", "relative_intensity": 0, "raman_active": false, "kinetic_energy": "O 51%, F 41%"}, {"frequency_cm-1": 131, "symmetry": "Au", "relative_intensity": 0, "raman_active": false, "kinetic_energy": "F 50%, O 42%"}, {"frequency_cm-1": 136, "symmetry": "Ag", "relative_intensity": null, "raman_active": true, "kinetic_energy": "F 58%, O 35%"}, {"frequency_cm-1": 160, "symmetry": "Ag", "relative_intensity": null, "raman_active": true, "kinetic_energy": "O 68%, Ca 15%"}, {"frequency_cm-1": 164, "symmetry": "Au", "relative_intensity": 3, "raman_active": false, "kinetic_energy": "O 62%, Ca 20%"}, {"frequency_cm-1": 183, "symmetry": "Ag", "relative_intensity": null, "raman_active": true, "kinetic_energy": "Ca 71%, O 21%"}, {"frequency_cm-1": 184, "symmetry": "Au", "relative_intensity": 9, "raman_active": false, "kinetic_energy": "Ca 76%"}, {"frequency_cm-1": 187, "symmetry": "Ag", "relative_intensity": null, "raman_active": true, "kinetic_energy": "Ca 67%, O 27%"}, {"frequency_cm-1": 188, "symmetry": "Au", "relative_intensity": 6, "raman_active": false, "kinetic_energy": "Ca 59%, O 33%"}, {"frequency_cm-1": 262, "symmetry": "Ag", "relative_intensity": null, "raman_active": true, "kinetic_energy": "Ca 72%, O 21%"}, {"frequency_cm-1": 269, "symmetry": "Au", "relative_intensity": 7, "raman_active": false, "kinetic_energy": "Ca 69%, O 23%"}, {"frequency_cm-1": 296, "symmetry": "Au", "relative_intensity": 0, "raman_active": false, "kinetic_energy": "F 55%, O 38%"}, {"frequency_cm-1": 300, "symmetry": "Ag", "relative_intensity": null, "raman_active": true, "kinetic_energy": "F 56%, O 36%"}, {"frequency_cm-1": 323, "symmetry": "Ag", "relative_intensity": null, "raman_active": true, "kinetic_energy": "O 58%, F 29%"}, {"frequency_cm-1": 323, "symmetry": "Au", "relative_intensity": 0, "raman_active": false, "kinetic_energy": "O 58%, F 27%"}, {"frequency_cm-1": 348, "symmetry": "Ag", "relative_intensity": null, "raman_active": true, "kinetic_energy": "O 67%, F 19%"}, {"frequency_cm-1": 351, "symmetry": "Au", "relative_intensity": 0, "raman_active": false, "kinetic_energy": "O 66%, F 21%"}, {"frequency_cm-1": 386, "symmetry": "Ag", "relative_intensity": null, "raman_active": true, "kinetic_energy": "O 63%, F 27%"}, {"frequency_cm-1": 388, "symmetry": "Au", "relative_intensity": 0, "raman_active": false, "kinetic_energy": "O 64%, F 27%"}, {"frequency_cm-1": 452, "symmetry": "Au", "relative_intensity": 0, "raman_active": false, "kinetic_energy": "O 77%"}, {"frequency_cm-1": 452, "symmetry": "Ag", "relative_intensity": null, "raman_active": true, "kinetic_energy": "O 76%"}, {"frequency_cm-1": 458, "symmetry": "Ag", "relative_intensity": null, "raman_active": true, "kinetic_energy": "O 75%"}, {"frequency_cm-1": 459, "symmetry": "Au", "relative_intensity": 1, "raman_active": false, "kinetic_energy": "O 77%, B 16%"}, {"frequency_cm-1": 466, "symmetry": "Ag", "relative_intensity": null, "raman_active": true, "kinetic_energy": "O 68%, F 21%"}, {"frequency_cm-1": 467, "symmetry": "Au", "relative_intensity": 0, "raman_active": false, "kinetic_energy": "O 67%, F 21%"}, {"frequency_cm-1": 553, "symmetry": "Ag", "relative_intensity": null, "raman_active": true, "kinetic_energy": "F 53%, O 36%"}, {"frequency_cm-1": 556, "symmetry": "Au", "relative_intensity": 4, "raman_active": false, "kinetic_energy": "F 51%, O 36%"}, {"frequency_cm-1": 567, "symmetry": "Ag", "relative_intensity": null, "raman_active": true, "kinetic_energy": "F 52%, O 38%"}, {"frequency_cm-1": 569, "symmetry": "Au", "relative_intensity": 2, "raman_active": false, "kinetic_energy": "F 51%, O 36%"}, {"frequency_cm-1": 617, "symmetry": "Au", "relative_intensity": 3, "raman_active": false, "kinetic_energy": "O 58%, B 38%"}, {"frequency_cm-1": 617, "symmetry": "Ag", "relative_intensity": null, "raman_active": true, "kinetic_energy": "O 56%, B 41%"}, {"frequency_cm-1": 632, "symmetry": "Au", "relative_intensity": 3, "raman_active": false, "kinetic_energy": "O 57%, B 40%"}, {"frequency_cm-1": 633, "symmetry": "Ag", "relative_intensity": null, "raman_active": true, "kinetic_energy": "O 60%, B 37%"}, {"frequency_cm-1": 653, "symmetry": "Au", "relative_intensity": 1, "raman_active": false, "kinetic_energy": "O 67%, B 19%"}, {"frequency_cm-1": 654, "symmetry": "Ag", "relative_intensity": null, "raman_active": true, "kinetic_energy": "O 66%, B 20%"}, {"frequency_cm-1": 686, "symmetry": "Au", "relative_intensity": 3, "raman_active": false, "kinetic_energy": "B 67%, O 30%"}, {"frequency_cm-1": 695, "symmetry": "Ag", "relative_intensity": null, "raman_active": true, "kinetic_energy": "B 65%, O 33%"}, {"frequency_cm-1": 705, "symmetry": "Au", "relative_intensity": 2, "raman_active": false, "kinetic_energy": "B 62%, O 35%"}, {"frequency_cm-1": 710, "symmetry": "Ag", "relative_intensity": null, "raman_active": true, "kinetic_energy": "B 67%, O 28%"}, {"frequency_cm-1": 755, "symmetry": "Au", "relative_intensity": 18, "raman_active": false, "kinetic_energy": "O 63%, B 26%"}, {"frequency_cm-1": 763, "symmetry": "Ag", "relative_intensity": null, "raman_active": true, "kinetic_energy": "O 83%"}, {"frequency_cm-1": 775, "symmetry": "Au", "relative_intensity": 22, "raman_active": false, "kinetic_energy": "O 57%, B 32%"}, {"frequency_cm-1": 796, "symmetry": "Ag", "relative_intensity": null, "raman_active": true, "kinetic_energy": "O 51%, B 37%"}, {"frequency_cm-1": 834, "symmetry": "Ag", "relative_intensity": null, "raman_active": true, "kinetic_energy": "B 66%, O 25%"}, {"frequency_cm-1": 880, "symmetry": "Au", "relative_intensity": 4, "raman_active": false, "kinetic_energy": "B 52%, O 38%"}, {"frequency_cm-1": 909, "symmetry": "Au", "relative_intensity": 27, "raman_active": false, "kinetic_energy": "B 51%, O 48%", "motion": "stretches B–O"}, {"frequency_cm-1": 930, "symmetry": "Ag", "relative_intensity": null, "raman_active": true, "kinetic_energy": "B 60%, O 39%", "motion": "stretches B–O"}, {"frequency_cm-1": 945, "symmetry": "Au", "relative_intensity": 18, "raman_active": false, "kinetic_energy": "O 51%, B 49%"}, {"frequency_cm-1": 949, "symmetry": "Ag", "relative_intensity": null, "raman_active": true, "kinetic_energy": "O 50%, B 49%"}, {"frequency_cm-1": 956, "symmetry": "Ag", "relative_intensity": null, "raman_active": true, "kinetic_energy": "O 58%, B 42%", "motion": "stretches B–O"}, {"frequency_cm-1": 965, "symmetry": "Au", "relative_intensity": 4, "raman_active": false, "kinetic_energy": "B 51%, O 46%"}, {"frequency_cm-1": 1022, "symmetry": "Ag", "relative_intensity": null, "raman_active": true, "kinetic_energy": "B 60%, O 40%", "motion": "stretches B–O"}, {"frequency_cm-1": 1022, "symmetry": "Au", "relative_intensity": 29, "raman_active": false, "kinetic_energy": "B 59%, O 41%", "motion": "stretches B–O"}, {"frequency_cm-1": 1072, "symmetry": "Au", "relative_intensity": 65, "raman_active": false, "kinetic_energy": "O 50%, B 49%", "motion": "stretches B–O"}, {"frequency_cm-1": 1077, "symmetry": "Ag", "relative_intensity": null, "raman_active": true, "kinetic_energy": "O 50%, B 49%", "motion": "stretches B–O"}, {"frequency_cm-1": 1115, "symmetry": "Au", "relative_intensity": 100, "raman_active": false, "kinetic_energy": "O 51%, B 49%", "motion": "stretches B–O"}, {"frequency_cm-1": 1116, "symmetry": "Ag", "relative_intensity": null, "raman_active": true, "kinetic_energy": "O 52%, B 48%", "motion": "stretches B–O"}, {"frequency_cm-1": 1175, "symmetry": "Au", "relative_intensity": 2, "raman_active": false, "kinetic_energy": "B 69%, O 30%", "motion": "stretches B–O"}, {"frequency_cm-1": 1176, "symmetry": "Ag", "relative_intensity": null, "raman_active": true, "kinetic_energy": "B 70%, O 29%", "motion": "stretches B–O"}, {"frequency_cm-1": 1331, "symmetry": "Ag", "relative_intensity": null, "raman_active": true, "kinetic_energy": "B 61%, O 39%", "motion": "stretches B–O"}, {"frequency_cm-1": 1334, "symmetry": "Au", "relative_intensity": 48, "raman_active": false, "kinetic_energy": "B 61%, O 39%", "motion": "stretches B–O"}, {"frequency_cm-1": 1391, "symmetry": "Au", "relative_intensity": 18, "raman_active": false, "kinetic_energy": "B 75%, O 25%", "motion": "stretches B–O"}, {"frequency_cm-1": 1394, "symmetry": "Ag", "relative_intensity": null, "raman_active": true, "kinetic_energy": "B 75%, O 25%", "motion": "stretches B–O"}, {"frequency_cm-1": 1418, "symmetry": "Ag", "relative_intensity": null, "raman_active": true, "kinetic_energy": "B 74%, O 26%", "motion": "stretches B–O"}, {"frequency_cm-1": 1422, "symmetry": "Au", "relative_intensity": 65, "raman_active": false, "kinetic_energy": "B 75%, O 25%", "motion": "stretches B–O"}, {"frequency_cm-1": 1445, "symmetry": "Au", "relative_intensity": 6, "raman_active": false, "kinetic_energy": "B 68%, O 32%", "motion": "stretches B–O"}, {"frequency_cm-1": 1450, "symmetry": "Ag", "relative_intensity": null, "raman_active": true, "kinetic_energy": "B 68%, O 32%", "motion": "stretches B–O"}]}, "ground_state": {"method": "r²SCAN", "program": "dft", "energy_above_hull_meV_per_atom": 1, "magnetic_order": "none"}, "notes_on_the_results": {"notes": ["The Born charges, as means over directions and each element's atoms, are 2.48 for Ca, 2.28 for B, −1.57 for O and −1.10 for F. A line's dipole needn't follow from the mean Born charges, since their principal values run from 0.72 to 2.94 for B, from −2.81 to −0.53 for O and from −1.99 to −0.61 for F."]}, "run_times": {"this_property": ["r²SCAN DFPT Γ-point phonons, permittivity and Born charges with their ground state (26 atoms, 48 k-points, further k-points of its own for the field's response): 71 s on 16 vCPUs (AMD EPYC)."]}}